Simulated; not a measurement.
{"formula": "C17H18N4S", "space_group": "P-1", "property": "relaxed structure and formation energy", "method": {"name": "r²SCAN+rVV10", "program": "dft", "known_error": "On molecular and organic crystals with hydrogen in our tests, none with a Hubbard U, it put 14 formation energies 0.1 eV per atom below their measured enthalpies, and made volumes 5% too small, on average. Its competing phases and elements may have used any of our builds. Put on one zero, their energies agreed within 0.13 meV per atom in nine of ten, but about one magnetic run in fifty ended in another state."}, "notes": ["The hull is built from a list of measured and predicted phases of these elements, in the same method. Most of those were relaxed by a learned potential and then loosely by DFT, which in a few left the potential's cell as it was.", "The formation energy leaves out zero-point energy, which matters with so much hydrogen, and in our tests those of compounds rich in N–H bonds lay 0.06 to 0.19 eV per atom below their measured enthalpies.", "The cohesive energy is relative to free atoms, and not to free molecules.", "An organic compound can lie far above the hull and still keep, since its bonds change only over high barriers.", "The groups are judged by their atoms' distances, and leave out bonds to metals.", "A label such as C1 counts that element's sites, in the structure's order.", "The formation energy is relative to graphite, H₂ molecules, N₂ molecules and orthorhombic S₈.", "Our list of phases has no other structure of this formula, so none was compared.", "In a crystal of molecules, the gap in r²SCAN+rVV10 was typically 35 to 45% narrower than by G₀W₀ in our tests."], "structure": {"cell": {"a": 7.233, "b": 8.432, "c": 12.941, "alpha": 78.06, "beta": 80.36, "gamma": 88.03}, "sites": [["C", "2i", 0.0014, 0.4674, 0.1646], ["C", "2i", 0.0275, 0.4153, 0.3516], ["C", "2i", 0.0217, 0.4823, 0.7384], ["C", "2i", 0.0751, 0.3143, 0.158], ["C", "2i", 0.1018, 0.2612, 0.3461], ["C", "2i", 0.1288, 0.2131, 0.5443], ["C", "2i", 0.125, 0.2121, 0.2473], ["C", "2i", 0.1588, 0.1547, 0.441], ["C", "2i", 0.26, 0.9751, 0.0146], ["C", "2i", 0.2691, 0.8075, 0.0437], ["C", "2i", 0.3099, 0.0509, 0.9077], ["C", "2i", 0.3242, 0.7156, 0.9661], ["C", "2i", 0.3668, 0.9601, 0.8302], ["C", "2i", 0.3718, 0.7902, 0.8581], ["C", "2i", 0.3699, 0.7723, 0.5024], ["C", "2i", 0.4165, 0.6944, 0.7741], ["C", "2i", 0.4835, 0.5233, 0.7974], ["H", "2i", -0.0087, 0.5433, 0.5736], ["H", "2i", -0.0172, 0.2498, 0.5642], ["H", "2i", 0.0375, 0.4529, 0.9057], ["H", "2i", 0.0779, 0.363, 0.7324], ["H", "2i", 0.0907, 0.2742, 0.0825], ["H", "2i", 0.1587, 0.1226, 0.6128], ["H", "2i", 0.1837, 0.0932, 0.243], ["H", "2i", 0.2183, 0.3183, 0.5374], ["H", "2i", 0.2189, 0.0457, 0.0756], ["H", "2i", 0.2336, 0.7479, 0.1271], ["H", "2i", 0.2849, 0.9478, 0.5822], ["H", "2i", 0.3091, 0.1822, 0.8847], ["H", "2i", 0.3242, 0.5846, 0.9902], ["H", "2i", 0.3717, 0.4852, 0.2426], ["H", "2i", 0.4124, 0.0202, 0.7477], ["H", "2i", 0.3987, 0.4443, 0.7669], ["H", "2i", 0.4733, 0.5774, 0.5992], ["H", "2i", 0.4803, 0.4764, 0.8824], ["N", "2i", 0.2344, 0.0187, 0.4252], ["N", "2i", 0.2933, 0.919, 0.5087], ["N", "2i", 0.3888, 0.7688, 0.6803], ["N", "2i", 0.4228, 0.6936, 0.596], ["S", "2i", 0.3968, 0.6903, 0.3934]], "relaxed_in": "r²SCAN+rVV10", "before_relaxation": {"source": "a measured one from the Crystallography Open Database", "space_group": "P-1", "cell": {"a": 7.595, "b": 8.82, "c": 13.084, "alpha": 76.62, "beta": 76.39, "gamma": 82.35}, "sites": [["C", "2i", 0.0015, 0.4645, 0.1657], ["C", "2i", 0.0164, 0.4089, 0.3509], ["C", "2i", 0.0334, 0.4905, 0.7381], ["C", "2i", 0.0846, 0.3179, 0.1578], ["C", "2i", 0.1017, 0.2612, 0.3443], ["C", "2i", 0.1205, 0.2028, 0.5448], ["C", "2i", 0.1339, 0.2169, 0.2461], ["C", "2i", 0.1582, 0.153, 0.4389], ["C", "2i", 0.2621, 0.9703, 0.0109], ["C", "2i", 0.2691, 0.8118, 0.0402], ["C", "2i", 0.3063, 0.0415, 0.9049], ["C", "2i", 0.3217, 0.7239, 0.9628], ["C", "2i", 0.3581, 0.955, 0.8268], ["C", "2i", 0.3641, 0.7926, 0.8546], ["C", "2i", 0.3745, 0.7765, 0.5], ["C", "2i", 0.4131, 0.699, 0.7709], ["C", "2i", 0.4913, 0.5327, 0.7956], ["H", "2i", 0.0079, 0.5589, 0.5839], ["H", "2i", 0.0091, 0.2689, 0.5525], ["H", "2i", 0.0306, 0.4676, 0.8942], ["H", "2i", 0.0908, 0.392, 0.7321], ["H", "2i", 0.1078, 0.2867, 0.0924], ["H", "2i", 0.1098, 0.112, 0.6022], ["H", "2i", 0.1893, 0.118, 0.2396], ["H", "2i", 0.2185, 0.2592, 0.5474], ["H", "2i", 0.227, 0.0304, 0.0631], ["H", "2i", 0.2384, 0.7633, 0.1124], ["H", "2i", 0.2779, 0.95, 0.5669], ["H", "2i", 0.3012, 0.1501, 0.8855], ["H", "2i", 0.3291, 0.6154, 0.9834], ["H", "2i", 0.3882, 0.4772, 0.2475], ["H", "2i", 0.3894, 0.0049, 0.755], ["H", "2i", 0.416, 0.4657, 0.7797], ["H", "2i", 0.4787, 0.6046, 0.5982], ["H", "2i", 0.4961, 0.5032, 0.8703], ["N", "2i", 0.2386, 0.0205, 0.4209], ["N", "2i", 0.2946, 0.92, 0.507], ["N", "2i", 0.383, 0.7712, 0.6783], ["N", "2i", 0.4241, 0.6971, 0.5931], ["S", "2i", 0.4119, 0.6977, 0.3918]]}}, "values": {"formation_energy_eV_per_atom": 0.008, "energy_above_hull_meV_per_atom": 217, "cohesive_energy_eV_per_atom": 4.88, "band_gap_eV": 2.5, "gap_is_direct": false, "least_direct_gap_eV": 2.54, "density_g_per_cm3": 1.35, "volume_Å3_per_atom": 9.52, "magnetic_order": "none", "covalent_groups_of_non_metals_per_formula_unit": {"C17H18N4S": 1}, "dimensions_of_bonding": 0, "is_polar": false, "nearest_neighbours_Å": {"H–N": 1.02, "C–H": 1.08, "C–N": 1.29, "C–C": 1.38, "C–S": 1.68}, "neighbours": {"C1, C2, C3, C4, C7, C9, C10, C11, C12 and C13": "1 H at 1.08 to 1.09 Å and 2 C at 1.38 to 1.40 Å (C–C–C 120 to 121°)", "C5 and C14": "3 C at 1.40 to 1.47 Å", "C6 and C17": "3 H at 1.09 to 1.10 Å and 1 C at 1.49 to 1.50 Å", "C8 and C16": "1 N at 1.29 Å and 2 C at 1.47 to 1.50 Å", "C15": "2 N at 1.35 and 1.36 Å (113° apart) and 1 S at 1.68 Å", "H1, H2, H3, H4, H5, H6, H7, H8, H9, H10, H12, H13, H14, H15, H16 and H18": "1 C at 1.08 to 1.10 Å", "H11": "1 N at 1.02 Å, with 1 N to the side at 1.98 Å (N–H···N 110°)", "H17": "1 N at 1.03 Å, facing 1 S at 2.40 Å (N–H···S 178°)", "N1 and N3": "1 C at 1.29 Å and 1 N at 1.35 to 1.36 Å (C–N–N 118 to 121°)", "N2 and N4": "1 H at 1.02 to 1.03 Å, 1 N at 1.35 to 1.36 Å and 1 C at 1.35 to 1.36 Å (N–N–C 117 to 123°)", "S": "1 C at 1.68 Å"}, "lowest_mixture_of_other_formulas": [{"formula": "C", "share_of_atoms": 0.4}, {"formula": "(NH4)2S", "space_group": "Fm-3m", "share_of_atoms": 0.275, "formation_energy_eV_per_atom": -0.377, "structure_is_from": "OQMD"}, {"formula": "NH3", "space_group": "P2_13", "share_of_atoms": 0.2, "formation_energy_eV_per_atom": -0.365, "structure_is_from": "the Materials Project"}, {"formula": "CH4", "space_group": "I-43m", "share_of_atoms": 0.125, "formation_energy_eV_per_atom": -0.258, "structure_is_from": "the Materials Project"}], "energy_above_that_mixture_meV_per_atom": 217}, "measured": ["Measured at an unlisted temperature: a = 7.595 Å, b = 8.820 Å, c = 13.084 Å, α = 76.62°, β = 76.39° and γ = 82.35° (Feng et al., Acta Crystallographica E, 2011; COD 2230504). The relaxed volume is 7.8% smaller. In the measured cell, the relaxed fractional coordinates put every atom but H within 0.14 Å of its measured place, and every H within 0.51 Å. A measured place of H is often rough, above all where it was found with X-rays, which hardly see H and put it too near the atom that it is bonded to."], "notes_on_the_results": {"notes": ["DFT reaches this structure both by itself and after a learned potential has taken the relaxation's first steps. No distortion of lower symmetry was looked for, except any that an order of spins or orbitals brings, so the crystal may be unstable against one.", "Its volume ends 8% smaller than in the measured structure from which it began. The calculation leaves out thermal and zero-point expansion.", "The strongest bonds, judged by their lengths, form separate C₁₇H₁₈N₄S groups, and the shortest contact between those is H–H at 2.12 Å. Between atoms other than H it is C–N at 3.25 Å.", "No moments survive from a start with parallel spins.", "The band gap is indirect, from Γ to a point near k = (−0.23, 0.41, 0.46). The least direct gap lies at a point near k = (−0.24, 0.37, 0.46). Here k is in the reciprocal axes of the conventional cell."]}, "run_times": {"relaxation_and_ground_state": ["The learned potential PET-MAD, first guess at the structure, which DFT may not use (80 atoms): 58 s on 4 vCPUs (AMD EPYC).", "r²SCAN+rVV10 single point, 2 runs (80 atoms, 18 k-points, spin-polarised): 37 s each on 16 vCPUs (Intel Xeon).", "r²SCAN+rVV10 relaxation, 6 runs (80 atoms): from 18 s (12 k-points, 2 steps) to 2.1 min (18 k-points, 19 steps) on 16 vCPUs, summing to 6.2 min.", "r²SCAN+rVV10 single point with band energies, 3 runs (80 atoms, 18 k-points): from 26 s (bands at 30 k-points) to 48 s (bands at 65 k-points) on 16 vCPUs (Intel Xeon), summing to 1.7 min.", "Together these used 2.5 vCPU-hours."]}}